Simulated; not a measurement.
{"formula": "YBiO3", "space_group": "R3c", "property": "point defect", "of": {"defect": "Cl on O's site"}, "method": {"name": "HSE06 supercell at one k-point, with the atoms held where r²SCAN left them after a search in PBEsol, and corrected for its size", "program": "VASP 6.6.1, with our DFT code for the band gap and the permittivities, and pydefect 0.10.1 for the correction"}, "notes": ["Charges from +1 to −3 were calculated, in a supercell of 60 atoms whose images lie 10.5 Å apart. There, at one mean-value k-point, away from Γ, VASP relaxed 19 defect structures with PBEsol, and then, with r²SCAN, the best at each charge that the defect held. A relaxation stops, often at its first step in the second functional, once it is predicted to gain under 4 meV more in the first or 8 meV in the second, and that gain is counted. One that runs out of steps may have up to 50 meV left. The size correction (after Kumagai and Oba) uses a static permittivity of 21 to 26 by axis.", "The study in r²SCAN has these doubts. A charge more negative than −1 would be unusual for this defect, and isn't counted. Its last electrons may be trapped on the host's atoms beside it. Whether a charge more negative than +1 is stable isn't known, since that turns on an energy that this method can't give. The hybrid ran only on its structures, so a level beside a charge of −3 isn't settled here either.", "Only the nearest neighbours are listed, so longer bonds may be left out.", "In such a compound of Bi, HSE06's gap may be too wide as well as too narrow, and the levels' depths err with it.", "The remaining notes are on the crystal's structure and ground state.", "With spin–orbit coupling a gap in r²SCAN is usually too narrow, so it needn't be nearer the real one than the gap without."], "caution": "Some of these results are doubtful; see the notes after them.", "values": {"host_band_gap_eV": 4.3, "stable_charges": [1], "further_charges_may_be_stable": true, "transition_levels": []}, "structure": {"cell": {"a": 6.055, "c": 15.025}, "sites": [["Y", "6a", 0, 0, 0], ["Bi", "6a", 0, 0, 0.2119], ["O", "18b", 0.0464, 0.2907, 0.1118]], "relaxed_in": "r²SCAN", "starting_structure": "a calculated one from the Materials Project"}, "ground_state": {"method": "r²SCAN", "program": "our DFT code", "energy_above_hull_meV_per_atom": 65, "magnetic_order": "none"}, "notes_on_the_results": {"notes": ["VASP then ran HSE06 on six of the defect's structures and on the perfect cell, with the atoms held. Those are the states that were stable in r²SCAN or might become so, and the hybrid hasn't tested any other charge. The valence-band top is the perfect cell's highest level, moved by r²SCAN's step from its k-point to the true top, and the gap of 4.3 eV is HSE06's by our DFT code. These values leave out spin–orbit coupling, which narrows the ground state's gap by 0.46 eV.", "As the Fermi level rises through the gap, the defect's charge seems to go from +1 to −3. (+1/−3) isn't settled, and came out 3.17 eV above the valence-band top and 1.13 eV below the conduction-band bottom. It takes more than one electron at once (negative U), and there the charge 0 lies 0.24 eV higher, −1 lies 0.20 eV higher and −2 lies 0.35 eV higher.", "Counting from the valence-band top, the study from r²SCAN's energies, in the same gap, has (+1/−3) at 3.20 eV. Not all of that study's levels are settled.", "At a charge of +1, it has 2 Y at 2.55 to 2.66 Å, 2 Bi at 2.76 to 2.89 Å and 2 O at 3.11 Å, where O had 2 Y at 2.22 to 2.35 Å, 2 Bi at 2.22 to 2.64 Å and 2 O at 2.84 Å, and lies 0.3 Å off the site. At a charge of −3, it has 2 Y at 2.59 to 2.77 Å, 2 Bi at 2.79 to 2.90 Å and 3 O at 2.92 to 3.10 Å, where O had 2 Y at 2.22 to 2.35 Å and 2 Bi at 2.22 to 2.64 Å (of which 1 Bi is now 3.63 Å away), and lies 1.5 Å off the site, and one Bi atom has moved 1.1 Å off its site.", "At a charge of −2 and −3 at least one starting structure didn't settle, or rearranged the whole cell, and is left out.", "The remaining notes are on the crystal's structure and ground state.", "Another structure of this formula, one built by analogy in space group C2/c, lies 14 meV per atom below the crystal.", "Without spin–orbit coupling, a wide gap in r²SCAN of an oxide of Bi is typically within about 10% of the measured edge of absorption."], "on_the_method": {"known_error": "Twenty donors' levels were 0.13 eV from measured ones on average, but the eight deeper than 0.1 eV were 0.3 off and the worst 1.2."}}, "run_times": {"this_property": ["Our DFT code, r²SCAN single point (10 atoms, 4×4×4 k-mesh): 9 s on 4 vCPUs (Intel Xeon Platinum 8488C).", "Our DFT code, HSE06 single point with band energies (10 atoms, 3×3×3 k-mesh, bands at 4 k-points): 24 s on 16 vCPUs (AMD EPYC).", "Our DFT code, r²SCAN single point with band energies (10 atoms, 5×5×5 k-mesh, bands at 4 k-points): 8 s on 4 vCPUs (AMD EPYC).", "Our DFT code, r²SCAN DFPT Γ-point phonons, permittivity and Born charges with their ground state (10 atoms, 4×4×4 k-mesh, further k-points of its own for the field's response): 20 s on 16 vCPUs (AMD EPYC).", "pydefect, finite-size charge corrections, 31 runs: 2 to 3 s each on 4 vCPUs (AMD EPYC), summing to 83 s.", "Its runs, timed or not, include those on the perfect crystal, and the semilocal search for the defect's structures."]}}